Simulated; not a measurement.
{"formula": "YNbB4", "space_group": "Immm", "property": "optical response and colour of a metal", "method": {"name": "r²SCAN", "program": "dft", "known_error": "In our tests on 21 metals, its reflectance near 633 nm missed the measured one by 4 percentage points in the median, but by 19 to 28 in copper, TiN and AuAl₂, and in an earlier test by 38 in VN."}, "notes": ["The spectrum is that of independent particles, without local fields or spin–orbit coupling. The free electrons' damping isn't calculated, but taken as 0.1 eV. The transitions between bands are smeared by 0.1 eV, and their lifetimes, which would smooth peaks and dips, are left out.", "A reflectance is a flat surface's at normal incidence, and the colour is that of its mirror reflection in daylight. They and ε are means over polarisations. The film is free-standing and has that mean ε, and the sunlight is AM1.5G. The sphere is far smaller than the wavelength, and a value for a range is a mean over photon energy.", "The lowest plasmon is taken as the first energy at which ε₁ rises through zero with an ε₂ under 2, or under 5 if that zero is sharp. The strongest peak of energy loss can lie far higher. Over 8 eV ε₁ often grazes zero, so the plasmon can be many eV wide, and another zero could have counted. Its energy hasn't been tested against measurement."], "values": {"unscreened_plasma_energy_of_free_electrons_eV": 4.07, "polarisation_of_plasmon_and_onset": "none, as they are those of the mean ε", "lowest_plasmon_eV": 20.13, "interband_onset_eV": null, "reflectance_percent": {"450 nm": 45, "550 nm": 51, "633 nm": 52, "650 nm": 53}, "permittivity_at_633_nm": {"ε1": 0.24, "ε2": 19}, "interband_ε2": {"0.5 eV": 38, "0.75 eV": 45, "1 eV": 37, "1.25 eV": 27, "1.5 eV": 24, "2 eV": 18, "3 eV": 11, "5 eV": 10}, "colour_CIELAB": {"L*": 77, "a*": -2, "b*": 6, "C*": 6}, "sunlight_absorbed_by_an_opaque_piece_percent": 45, "daylight_through_a_10_nm_film_percent": 26, "width_of_hyperbolic_range_eV": 0.0, "absorption_of_a_small_sphere_in_water_um2_per_um3": {"400 to 700 nm": 17, "700 to 1350 nm": 5.3}, "mean_interband_ε2_from_800_to_2500_nm": 35}, "structure": {"cell": {"a": 3.174, "b": 5.494, "c": 7.183}, "sites": [["Y", "2a", 0, 0, 0], ["Nb", "2c", 0.5, 0.5, 0], ["B", "8l", 0, 0.3357, 0.2481]], "relaxed_in": "r²SCAN", "starting_structure": "a calculated one from the Alexandria database"}, "ground_state": {"method": "r²SCAN", "program": "dft", "energy_above_hull_meV_per_atom": 67, "magnetic_order": "none"}, "notes_on_the_results": {"notes": ["The mean ε₁ first rises through zero at 0.66 eV, but with an ε₂ of 48 that is too damped to count as a plasmon. The lowest zero that is sharp, or has little loss, is the plasmon at 20.13 eV.", "Up to 8 eV, the mean ε₂ of the transitions between bands has local peaks of 45 at 0.8 eV and 12 at 5.5 eV. It is already over 1 at 0.3 eV, the lowest energy that is looked at, so no onset is given. A clear window, in which it stays under 1 just above the plasmon, is looked for only where the plasmon lies under 5 eV.", "At 633 nm, by axis, ε is 1.5 + 17i along a, −0.30 + 20i along b and −0.47 + 19i along c. Depending on the polarisation, it reflects 50% along a, 54% along b and 53% along c, a contrast of 5 points by the unrounded values.", "The absorption of a small sphere of it in water has no strong, clear peak between 0.5 and 5 eV, but rises to 34 μm² per μm³ by 5 eV. The sphere's plasmon needs ε₁ near −3.5 and a small ε₂.", "From 5.47 eV to 7.55 eV, ε₁ is negative for one polarisation and positive for another, and that is the widest of several such stretches. But to count as hyperbolic it has to be larger in size than ε₂ in both, and no such range is 0.05 eV wide. Within that stretch it comes nearest at 5.62 eV, where ε is 1.6 + 12i along a, 2.2 + 8.9i along b and −3.1 + 13i along c.", "The remaining notes are on the crystal's structure and ground state.", "The crystal lies 67 meV per atom above another structure of this formula, one from OQMD in space group P6/mmm."]}, "run_times": {"this_property": ["r²SCAN single point with independent-particle optics (6 atoms, 1,152 k-points, 51 bands, k·p interpolation between the k-points): 80 s on 4 vCPUs (Intel Xeon)."]}}